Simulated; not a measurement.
{"title": "Ga(CH₃)₃(g) → Ga(CH₃)₂* + CH₃*, at two bonded surface atoms (bare Ga and bare Sb) on GaSb(110)", "sort": "dissociative adsorption", "process": "epitaxy on GaSb from the vapour, or its doping, pretreatment or contamination", "equation": "Ga(CH₃)₃(g) → Ga(CH₃)₂* + CH₃*", "surface": "GaSb(110): unreconstructed, and the face of cleavage rather than the usual one of growth. It is clean. The site is two bonded surface atoms (Ga and Sb), which are bare. In the equation, * marks a group on the surface.", "molecules": ["trimethylgallium"], "series": [{"series": "dissociative adsorption, as the crystal changes (reaction: Ga(CH₃)₃(g) → Ga(CH₃)₂* + CH₃*; face: (110); cover of the other sites: none; site: two bonded surface atoms)", "what_changes": "the crystal", "here": "GaSb, at two bonded surface atoms (bare Ga and bare Sb)"}, {"series": "dissociative adsorption, as the reaction changes (crystal: GaSb; face: (110); cover of the other sites: none; at two bonded surface atoms (bare Ga and bare Sb))", "what_changes": "the reaction", "here": "Ga(CH₃)₃(g) → Ga(CH₃)₂* + CH₃*"}], "method": {"slab": "The slab has 5 atomic layers, and was built at the bulk's r²SCAN+rVV10 lattice constants. Its lowest layer is held, as is the underside's ending of H. The top's reconstruction and cover were chosen, and weren't tested against others. For this record DFT relaxed all but the 24 held atoms of the slab's 72 (Ga₃₀Sb₃₀H₁₂), in a periodic cell of 12.95 by 12.21 Å at 90° (1.58 nm²) that is 30 Å high.", "dft": "Plane-wave PAW DFT in our DFT code, with a cutoff of 510 eV (around which the plane waves fade out), a 2×2 mesh of k-points shifted from Γ by 0.5 and 0.5 of a step, Gaussian smearing of 0.02 eV and a dipole correction. Each gas is one molecule in a box, at the same cutoff. Structures were converged on r²SCAN+rVV10's own forces, to 0.03 eV/Å unless a doubt says otherwise, by our optimiser, in which a learned potential only chooses the next point. Each energy is then a single point with a search for lower electronic states, magnetic ones included. The values in HSE06-D3(BJ), rev-vdW-DF2, RPBE and ωB97M-V are such single points on r²SCAN+rVV10's structures, and not those methods' own minima or saddles. RPBE has no dispersion term, so can put a state that dispersion binds, as it does a large adsorbed molecule, far too high. The values on a finer k-mesh are single points on the same structures. VASP 6.6.1 repeated r²SCAN+rVV10's single points, with its own PAW datasets and a cutoff of 600 eV.", "search": "Paths were searched with the potential PET-MAD (PET-MAD-S 1.6, learned from r²SCAN without spin), with D3(BJ) added. From 2 choices of reacting atoms it relaxed 97 poses with the bonds half made, tried to climb from 13 of them to saddles, and drove the bonds from 10 other starts, and found 9 paths, repeats included. The choices were of these sorts: Ga(CH₃)₂ goes to the Ga atom and CH₃ to the Sb atom; Ga(CH₃)₂ goes to the Sb atom and CH₃ to the Ga atom. 2 of the lowest paths were then tried in DFT. The record gives one that runs downhill from the gas if there is one, and otherwise the lowest, preferring those without side reactions. Each saddle has a negative curvature in DFT, and was followed down on both sides. A lower path, or another reaction altogether, may exist. Any barrier between the gas and the path's start wasn't searched for in DFT.", "zero_point_terms": "They are harmonic, from the vibrations of 19 atoms at and around the reacting bonds, with all the others held. Each is for r²SCAN+rVV10's own states, and needn't suit a method whose value is between others.", "warnings": "The optimiser's points go through the program's interface for dynamics, which can warn of a trajectory's energy whenever the search jumps to an unrelated structure. A real change of electronic state at a given structure shows against its single point, and is then listed as a doubt."}, "known_errors": ["This sort of step missed our check against measurements. Against 3 measured activation energies of hydrides' and HCl's sticking on Si(001) and Ge(001), with zero-point terms added and the lowest of our mechanisms for each, r²SCAN+rVV10 was off by 0.33 eV on average (98% of their mean size), and too low in each. On the same structures the error was 0.26 eV (77%) in HSE06-D3(BJ), 0.21 eV (62%) in rev-vdW-DF2, 0.19 eV (57%) in RPBE. An apparent activation energy of sticking is only a rough measure of the saddle's energy from the gas.", "In 94 random steps of this kind, a second search with two to four times the tries found a path more than 0.1 eV lower, or one with no barrier, in 6, where barriers averaged 1.0 eV. Six slower ones hadn't ended, and neither search can find a mechanism that wasn't among its routes.", "On our structures, mostly of non-metals, VASP's single points repeated 133 of r²SCAN+rVV10's barriers to 0.008 eV on average (1% of their mean size), and 159 reaction energies to 0.012 eV (1%). A finer k-mesh moved such values by under 0.01 eV on average (under 1%), and by 0.17 eV at most.", "Energies are electronic ones, extrapolated to no smearing, with no zero-point, thermal or entropy terms and no spin–orbit coupling. They hold for this slab and coverage, and the slab's size wasn't varied for this case."], "reacting_bonds": {"site_and_mechanism": "Ga(CH₃)₂ goes to the Sb atom and CH₃ to the Ga atom", "bonds_to_form": ["Ga73–Sb4", "C74–Ga8"], "bonds_to_break": ["Ga73–C74"]}, "outcome": "One saddle was found on the path.", "values": [{"quantity": "barrier", "definition": "The energy of the saddle less that of the adsorbed complex. The path itself starts 0.20 eV above the latter, and no barrier between those two was calculated.", "eV": {"r²SCAN+rVV10": 0.2, "HSE06-D3(BJ)": 0.24, "rev-vdW-DF2": 0.28, "RPBE": 0.3, "ωB97M-V": 0.18, "r²SCAN+rVV10 on a finer k-mesh": 0.2, "r²SCAN+rVV10 in VASP": 0.22}, "agreement": "The slab's 4 methods with dispersion span 0.10 eV, or 50% of r²SCAN+rVV10's value.", "zero_point_term_to_add_eV": {"r²SCAN+rVV10": 0.02}}, {"quantity": "saddle's energy from the gas", "definition": "The energy of the saddle less that of the reactants apart. It's negative where the saddle lies below the gas's level.", "eV": {"r²SCAN+rVV10": -0.67, "HSE06-D3(BJ)": -0.82, "rev-vdW-DF2": -0.4, "RPBE": 0.49, "ωB97M-V": -0.67, "r²SCAN+rVV10 on a finer k-mesh": -0.68, "r²SCAN+rVV10 in VASP": -0.66}, "agreement": "The slab's 4 methods with dispersion agree on the sign, and span 0.42 eV, or 63% of r²SCAN+rVV10's value. RPBE, without dispersion, has the opposite sign to r²SCAN+rVV10.", "zero_point_term_to_add_eV": {"r²SCAN+rVV10": 0.06}}, {"quantity": "reverse barrier", "definition": "The energy of the saddle less that of the path's end.", "eV": {"r²SCAN+rVV10": 0.56, "HSE06-D3(BJ)": 0.68, "rev-vdW-DF2": 0.59, "RPBE": 0.53, "ωB97M-V": 0.67, "r²SCAN+rVV10 on a finer k-mesh": 0.56, "r²SCAN+rVV10 in VASP": 0.56}, "agreement": "The slab's 4 methods with dispersion span 0.12 eV, or 21% of r²SCAN+rVV10's value.", "zero_point_term_to_add_eV": {"r²SCAN+rVV10": 0.02}}, {"quantity": "largest rise", "definition": "Each method's own largest rise from one state to a later one, between the reactants and the products, among the states that it calculated. In r²SCAN+rVV10 it's from the adsorbed complex to the saddle.", "eV": {"r²SCAN+rVV10": 0.2, "HSE06-D3(BJ)": 0.24, "rev-vdW-DF2": 0.28, "RPBE": 0.49, "ωB97M-V": 0.18, "r²SCAN+rVV10 on a finer k-mesh": 0.2, "r²SCAN+rVV10 in VASP": 0.22}, "agreement": "The slab's 4 methods with dispersion span 0.10 eV, or 50% of r²SCAN+rVV10's value.", "zero_point_term_to_add_eV": {"r²SCAN+rVV10": 0.02}}, {"quantity": "adsorption energy", "definition": "The energy of the adsorbed complex less that of the reactants apart. It's negative where the gas binds, before it reacts. Only places near the reacting sites were searched.", "eV": {"r²SCAN+rVV10": -0.88, "HSE06-D3(BJ)": -1.06, "rev-vdW-DF2": -0.68, "RPBE": 0.19, "ωB97M-V": -0.85, "r²SCAN+rVV10 on a finer k-mesh": -0.88, "r²SCAN+rVV10 in VASP": -0.87}, "agreement": "The slab's 4 methods with dispersion agree on the sign, and span 0.38 eV, or 43% of r²SCAN+rVV10's value. RPBE, without dispersion, has the opposite sign to r²SCAN+rVV10.", "zero_point_term_to_add_eV": {"r²SCAN+rVV10": 0.04}}, {"quantity": "reaction energy", "definition": "The energy of the path's end less that of the reactants apart. It's negative where the step releases energy. The product is the minimum in which this path ends, and may not be the lowest.", "eV": {"r²SCAN+rVV10": -1.23, "HSE06-D3(BJ)": -1.5, "rev-vdW-DF2": -0.99, "RPBE": -0.04, "ωB97M-V": -1.34, "r²SCAN+rVV10 on a finer k-mesh": -1.23, "r²SCAN+rVV10 in VASP": -1.22}, "agreement": "The slab's 4 methods with dispersion agree on the sign, and span 0.51 eV, or 41% of r²SCAN+rVV10's value. RPBE, without dispersion, has the same sign as r²SCAN+rVV10.", "zero_point_term_to_add_eV": {"r²SCAN+rVV10": 0.05}}], "rate_constants": {"about": "log₁₀ of rates in s⁻¹ over one saddle at one site, by harmonic transition-state theory. Each takes its method's energies, and r²SCAN+rVV10's quantum vibrations of the atoms that the zero-point terms cover, with those under 50 cm⁻¹ raised to that. The spread is that of the methods with dispersion. It isn't the whole error, since tunnelling, other paths, anharmonic motion and the other atoms' entropy are left out. None is given where a barrier is too low for the theory, or from a molecule that the method binds by under 3kT. They haven't been checked against measurements, and aren't rates of growth or etching.", "tables": [{"of": "From the gas over the saddle. It's for a free site and an ideal gas at 1 Torr, and holds while adsorbed molecules mostly desorb again. None is given where they would mostly fill the site.", "rates": [{"celsius": 400, "log10_per_second": {"r²SCAN+rVV10": 3.6, "HSE06-D3(BJ)": null, "rev-vdW-DF2": 1.6, "RPBE": -5.2, "ωB97M-V": 3.6}}, {"celsius": 550, "log10_per_second": {"r²SCAN+rVV10": 2.8, "HSE06-D3(BJ)": 3.7, "rev-vdW-DF2": 1.2, "RPBE": -4.3, "ωB97M-V": 2.8}, "spread_in_decades": 2.5}, {"celsius": 700, "log10_per_second": {"r²SCAN+rVV10": 2.3, "HSE06-D3(BJ)": 3.1, "rev-vdW-DF2": 1.0, "RPBE": -3.7, "ωB97M-V": 2.3}, "spread_in_decades": 2.1}]}, {"of": "From the adsorbed complex over the saddle. The molecule can desorb instead, so this doesn't rank gases by how readily they react.", "rates": [{"celsius": 400, "log10_per_second": {"r²SCAN+rVV10": 10.3, "HSE06-D3(BJ)": 10.0, "rev-vdW-DF2": 9.7, "RPBE": null, "ωB97M-V": 10.5}, "spread_in_decades": 0.8}, {"celsius": 550, "log10_per_second": {"r²SCAN+rVV10": 10.6, "HSE06-D3(BJ)": 10.3, "rev-vdW-DF2": 10.1, "RPBE": null, "ωB97M-V": 10.7}, "spread_in_decades": 0.6}, {"celsius": 700, "log10_per_second": {"r²SCAN+rVV10": 10.8, "HSE06-D3(BJ)": 10.6, "rev-vdW-DF2": 10.4, "RPBE": null, "ωB97M-V": 10.9}, "spread_in_decades": 0.5}]}, {"of": "Backwards from the path's end over the saddle.", "rates": [{"celsius": 400, "log10_per_second": {"r²SCAN+rVV10": 7.5, "HSE06-D3(BJ)": 6.6, "rev-vdW-DF2": 7.3, "RPBE": 7.8, "ωB97M-V": 6.7}, "spread_in_decades": 0.9}, {"celsius": 550, "log10_per_second": {"r²SCAN+rVV10": 8.3, "HSE06-D3(BJ)": 7.6, "rev-vdW-DF2": 8.1, "RPBE": 8.5, "ωB97M-V": 7.6}, "spread_in_decades": 0.7}, {"celsius": 700, "log10_per_second": {"r²SCAN+rVV10": 8.9, "HSE06-D3(BJ)": 8.2, "rev-vdW-DF2": 8.7, "RPBE": 9.0, "ωB97M-V": 8.3}, "spread_in_decades": 0.7}]}]}, "notes": ["In the potential, 1 of the 9 paths that were found reached the product with no saddle."], "states": {"about": "All of these are r²SCAN+rVV10's, unless a key names another method. An atom's number is its place in the cell, and a bonded neighbour is any atom within about 1.3 times the sum of the covalent radii, which at a saddle can be a mere contact. Energies count from the surface before the step, with any arriving gas far away. An imaginary wavenumber is from DFT's curvature along a direction that the optimiser's model gave, so its size is a lower limit. A slab's gap and edges are those of the whole thin slab at its k-points, surface states and underside included, so they aren't the material's own. Those points omit Γ, so they can overstate even the slab's gap, and serve only to compare states. Where a molecule has no bound empty level, its LUMO is a state of its box. The dipole is the whole cell's, and is positive where its positive end is on top.", "in_order": [{"state": "the surface before the step", "is": "a minimum", "bonded_neighbours_Å": {"Sb4": "Ga7 2.63, Ga8 2.63, Ga16 2.67", "Ga8": "Sb20 2.61, Sb5 2.63, Sb4 2.63"}, "bader_charges_e": {"Sb4": -0.29, "Ga8": 0.33}, "gap_eV": {"r²SCAN+rVV10": 1.35, "HSE06-D3(BJ)": 1.69}, "band_edges_from_the_vacuum_eV": {"r²SCAN+rVV10": {"highest_filled": -5.06, "lowest_empty": -3.72}, "HSE06-D3(BJ)": {"highest_filled": -5.2, "lowest_empty": -3.51}}, "dipole_e_Å": 0.03}, {"state": "the arriving gas", "is": "a molecule of GaC₃H₉", "lengths_Å": {"Ga73–C74": 1.96}, "bonded_neighbours_Å": {"Ga73": "C78 1.96, C74 1.96, C82 1.96", "C74": "H76 1.09, H77 1.09, H75 1.09, Ga73 1.96"}, "bader_charges_e": {"Ga73": 1.31, "C74": -0.41}, "homo_lumo_gap_eV": {"r²SCAN+rVV10": 5.45, "HSE06-D3(BJ)": 6.18}}, {"state": "the adsorbed complex", "is": "a minimum off the path, the lowest that was found with the gas whole, which may lie at another site", "energy_eV": -0.88, "lengths_Å": {"Ga73–C74": 1.96, "Ga73–Sb4": 2.85, "C82–Ga2": 2.51}, "bonded_neighbours_Å": {"Ga2": "C82 2.51, Sb14 2.64, Sb10 2.66, Sb11 2.66", "Sb4": "Ga8 2.62, Ga7 2.63, Ga16 2.68, Ga73 2.85", "Ga73": "C74 1.96, C78 1.98, C82 2.06, Sb4 2.85", "C74": "H77 1.09, H76 1.09, H75 1.09, Ga73 1.96", "C82": "H85 1.09, H83 1.09, H84 1.09, Ga73 2.06, Ga2 2.51"}, "bader_charges_e": {"Ga2": 0.46, "Sb4": -0.41, "Ga73": 1.22, "C74": -0.39, "C82": -0.47, "sum over the atoms from the gas": -0.1}, "gap_eV": {"r²SCAN+rVV10": 1.38, "HSE06-D3(BJ)": 1.74}, "dipole_e_Å": 0.07, "other_bonds_since_the_reactants": "Ga2–C82 formed"}, {"state": "the path's start", "is": "a minimum", "energy_eV": -0.68, "lengths_Å": {"Ga73–Sb4": 2.8, "C74–Ga8": 2.2, "Ga73–C74": 2.22}, "other_bonds_since_the_reactants": "Ga8–Ga73 formed"}, {"state": "the saddle", "is": "a saddle", "energy_eV": -0.67, "lengths_Å": {"Ga73–Sb4": 2.7, "C74–Ga8": 2.08, "Ga73–C74": 2.46}, "angles_deg": {"C74–Ga73–Sb4": 103, "Ga73–C74–Ga8": 77}, "imaginary_wavenumber_per_cm": 28, "bonded_neighbours_Å": {"Sb4": "Ga7 2.62, Ga16 2.66, Ga73 2.70, Ga8 2.74", "Ga8": "C74 2.08, Sb20 2.64, Sb5 2.66, Sb4 2.74", "Ga73": "C78 1.95, C82 1.95, C74 2.46, Sb4 2.70", "C74": "H77 1.09, H76 1.10, H75 1.10, Ga8 2.08, Ga73 2.46"}, "bader_charges_e": {"Sb4": -0.52, "Ga8": 0.55, "Ga73": 1.17, "C74": -0.5, "sum over the atoms from the gas": -0.01}, "gap_eV": {"r²SCAN+rVV10": 1.35, "HSE06-D3(BJ)": 1.71}, "dipole_e_Å": 0.36}, {"state": "the path's end", "is": "a minimum", "energy_eV": -1.23, "lengths_Å": {"Ga73–Sb4": 2.62, "C74–Ga8": 1.98, "Ga73–C74": 5.21}, "bonded_neighbours_Å": {"Sb4": "Ga73 2.62, Ga7 2.63, Ga16 2.67, Ga8 2.74", "Ga8": "C74 1.98, Sb5 2.65, Sb20 2.66, Sb4 2.74", "Ga73": "C82 1.96, C78 1.96, Sb4 2.62", "C74": "H77 1.09, H76 1.09, H75 1.09, Ga8 1.98"}, "bader_charges_e": {"Sb4": -0.47, "Ga8": 0.69, "Ga73": 1.04, "C74": -0.39, "sum over the atoms from the gas": -0.16}, "gap_eV": {"r²SCAN+rVV10": 1.38, "HSE06-D3(BJ)": 1.73}, "dipole_e_Å": 0.3}]}, "structures": {"about": "Positions in Å of the reacting groups and the atoms that hold them, with the vacuum along +z. The slab is periodic in its plane, so two bonded atoms may be printed a cell apart. The minima and saddles are r²SCAN+rVV10's.", "the path's start": "Sb4 2.08 4.19 16.17; Sb5 6.43 4.22 16.28; Ga7 -0.07 5.56 15.53; Ga8 4.32 5.79 15.91; Ga16 2.22 2.95 13.83; Sb20 4.29 7.50 13.90; Ga73 2.97 5.80 18.29; C74 4.49 7.24 17.55; H75 4.72 7.17 18.62; H76 5.48 7.42 17.12; H77 3.88 8.13 17.37; C78 3.85 4.58 19.54; H79 4.20 5.13 20.41; H80 3.14 3.82 19.87; H81 4.70 4.07 19.08; C82 1.41 6.95 18.51; H83 1.20 7.49 17.58; H84 0.54 6.35 18.79; H85 1.59 7.69 19.29", "the saddle": "Sb4 2.10 4.29 16.07; Sb5 6.42 4.24 16.28; Ga7 -0.10 5.60 15.50; Ga8 4.34 5.88 15.98; Ga16 2.21 2.89 13.82; Sb20 4.31 7.51 13.90; Ga73 2.81 5.53 18.36; C74 4.46 7.18 17.60; H75 4.61 6.90 18.65; H76 5.45 7.56 17.31; H77 3.76 8.02 17.53; C78 3.86 4.40 19.55; H79 4.27 5.00 20.37; H80 3.22 3.63 19.96; H81 4.69 3.93 19.01; C82 1.40 6.85 18.62; H83 1.24 7.43 17.71; H84 0.47 6.35 18.89; H85 1.67 7.55 19.42", "the path's end": "Sb4 2.21 4.50 15.99; Sb5 6.46 4.25 16.31; Ga7 -0.14 5.57 15.53; Ga8 4.49 6.01 16.14; Ga16 2.17 2.96 13.81; Sb20 4.33 7.49 13.93; Ga73 2.05 2.38 17.53; C74 4.28 7.08 17.79; H75 4.24 6.42 18.65; H76 5.12 7.76 17.90; H77 3.36 7.67 17.76; C78 3.76 1.66 18.14; H79 4.13 2.28 18.96; H80 3.66 0.63 18.50; H81 4.53 1.70 17.36; C82 0.31 1.69 18.09; H83 -0.16 2.41 18.77; H84 -0.39 1.59 17.25; H85 0.41 0.73 18.60"}, "run_times": ["relaxations with the learned potential PET-MAD and D3(BJ) (72 atoms): 19 s on 8 vCPUs (AMD EPYC).", "search for the step's paths with the learned potential PET-MAD and D3(BJ) (85 atoms): 1,095 s on 16 vCPUs (AMD EPYC).", "r²SCAN+rVV10 relaxation in our DFT code, with the learned potential PET-MAD choosing the steps, 4 runs (72 to 85 atoms): 72 to 343 s each on 16 vCPUs (AMD EPYC, Intel Xeon).", "r²SCAN+rVV10 single point in our DFT code, with a search for lower electronic states, 7 runs (72 to 85 atoms): 147 to 344 s each on 16 vCPUs (AMD EPYC, Intel Xeon, Intel Xeon 6975P-C).", "r²SCAN+rVV10 relaxation of a molecule in our DFT code, with the learned potential PET-MAD choosing the steps (13 atoms): 19 s on 8 vCPUs (AMD EPYC).", "r²SCAN+rVV10 single point of a molecule in our DFT code, with a search for lower electronic states, 2 runs (13 atoms): 30 to 37 s each on 8 vCPUs (AMD EPYC).", "r²SCAN+rVV10 search for saddles and their ends in our DFT code, with the learned potential PET-MAD choosing the steps (85 atoms): 6,806 s on 16 vCPUs (Intel Xeon).", "rev-vdW-DF2 single point of a molecule in our DFT code, with a search for lower electronic states (13 atoms): 15 s on 8 vCPUs (AMD EPYC).", "RPBE single point of a molecule in our DFT code, with a search for lower electronic states (13 atoms): 14 s on 8 vCPUs (AMD EPYC).", "HSE06-D3(BJ) single point of a molecule in our DFT code, with a search for lower electronic states (13 atoms): 25 s on 8 vCPUs (AMD EPYC).", "ωB97M-V single point of a molecule in our DFT code, with a search for lower electronic states (13 atoms): 55 s on 8 vCPUs (AMD EPYC).", "rev-vdW-DF2 single point in our DFT code, with a search for lower electronic states (72 atoms): 83 s on 16 vCPUs (AMD EPYC).", "RPBE single point in our DFT code, with a search for lower electronic states (72 atoms): 195 s on 16 vCPUs (Intel Xeon).", "HSE06-D3(BJ) single point in our DFT code, with a search for lower electronic states (72 atoms): 1,470 s on 16 vCPUs (Intel Xeon).", "a run of our DFT code that needed more memory, 2 runs (72 to 85 atoms): 1,702 to 2,059 s each on 16 vCPUs (Intel Xeon).", "ωB97M-V single point in our DFT code, with a search for lower electronic states (72 atoms): 88 s on one H100.", "r²SCAN+rVV10 single point in our DFT code, with a search for lower electronic states (72 atoms): 280 s on 32 vCPUs (AMD EPYC).", "rev-vdW-DF2 single points on 3 structures in our DFT code, with a search for lower electronic states (85 atoms): 687 s on 16 vCPUs (Intel Xeon).", "RPBE single points on 3 structures in our DFT code, with a search for lower electronic states (85 atoms): 448 s on 16 vCPUs (Intel Xeon).", "HSE06-D3(BJ) single points on 3 structures in our DFT code, with a search for lower electronic states (85 atoms): 99 s on one H100.", "ωB97M-V single points on 3 structures in our DFT code, with a search for lower electronic states (85 atoms): 292 s on one H100.", "r²SCAN+rVV10 single points on 3 structures in our DFT code, with a search for lower electronic states (85 atoms): 2,626 s on 32 vCPUs (Intel Xeon).", "r²SCAN+rVV10 force constants by finite differences in our DFT code, 4 runs (72 to 85 atoms): 582 to 3,081 s each on 16 vCPUs (AMD EPYC).", "r²SCAN+rVV10 force constants by finite differences in our DFT code (13 atoms): 217 s on 8 vCPUs (AMD EPYC)."]}